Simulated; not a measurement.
{"formula": "Al2(HPO3)3·4H2O", "space_group": "P2_1", "property": "electric field gradients and quadrupole couplings", "method": {"name": "r²SCAN", "program": "dft", "known_error": "In our tests on 74 crystals, 83 quadrupole couplings of various elements lay typically 10% from the measured ones, and within 25% four times in five, though small ones can be far off."}, "notes": ["The gradients are for atoms at rest. Vzz is the tensor's principal value of largest size. A coupling is the size of eQVzz/h, for the isotope's tabulated quadrupole moment Q (Stone, IAEA, INDC(NDS)-0833, 2021). A site's number counts its element's sites in the structure's order.", "Our tests had no ²H. Where water or a CH₃, NH₃ or NH₄ group turns, a measured coupling is an average, and can be far smaller.", "The remaining notes are on the crystal's structure and ground state.", "The gap in r²SCAN is typically 20 to 30% too narrow, by our tests."], "caution": "Some of these results are doubtful; see the notes after them.", "values": {"sites": {"Al1": {"Vzz_1e21_V_per_m2": -0.79, "asymmetry": 0.57, "Vzz_axis": "towards a neighbouring O", "isotope": "27Al", "quadrupole_coupling_size_MHz": 2.78, "highest_NQR_line_MHz": 0.791}, "Al2": {"Vzz_1e21_V_per_m2": -1.14, "asymmetry": 0.52, "Vzz_axis": "towards a neighbouring O", "isotope": "27Al", "quadrupole_coupling_size_MHz": 4.04, "highest_NQR_line_MHz": 1.16}, "H1": {"Vzz_1e21_V_per_m2": 3.03, "asymmetry": 0.13, "isotope": "2H", "quadrupole_coupling_size_MHz": 0.209, "highest_NQR_line_MHz": 0.164}, "H2": {"Vzz_1e21_V_per_m2": 3.52, "asymmetry": 0.11, "isotope": "2H", "quadrupole_coupling_size_MHz": 0.243, "highest_NQR_line_MHz": 0.189}, "H3": {"Vzz_1e21_V_per_m2": 3.5, "asymmetry": 0.1, "isotope": "2H", "quadrupole_coupling_size_MHz": 0.242, "highest_NQR_line_MHz": 0.188}, "H4": {"Vzz_1e21_V_per_m2": 3.69, "asymmetry": 0.12, "isotope": "2H", "quadrupole_coupling_size_MHz": 0.255, "highest_NQR_line_MHz": 0.199}, "H5": {"Vzz_1e21_V_per_m2": 3.49, "asymmetry": 0.14, "isotope": "2H", "quadrupole_coupling_size_MHz": 0.241, "highest_NQR_line_MHz": 0.19}, "H6": {"Vzz_1e21_V_per_m2": 3.71, "asymmetry": 0.11, "isotope": "2H", "quadrupole_coupling_size_MHz": 0.256, "highest_NQR_line_MHz": 0.199}, "H7": {"Vzz_1e21_V_per_m2": 3.27, "asymmetry": 0.16, "isotope": "2H", "quadrupole_coupling_size_MHz": 0.226, "highest_NQR_line_MHz": 0.179}, "H8": {"Vzz_1e21_V_per_m2": 3.29, "asymmetry": 0.14, "isotope": "2H", "quadrupole_coupling_size_MHz": 0.227, "highest_NQR_line_MHz": 0.178}, "H9": {"Vzz_1e21_V_per_m2": 1.69, "asymmetry": 0.01, "isotope": "2H", "quadrupole_coupling_size_MHz": 0.117, "highest_NQR_line_MHz": 0.088}, "H10": {"Vzz_1e21_V_per_m2": 1.76, "asymmetry": 0.01, "isotope": "2H", "quadrupole_coupling_size_MHz": 0.122, "highest_NQR_line_MHz": 0.092}, "H11": {"Vzz_1e21_V_per_m2": 1.76, "asymmetry": 0.02, "isotope": "2H", "quadrupole_coupling_size_MHz": 0.122, "highest_NQR_line_MHz": 0.092}, "P1": {"Vzz_1e21_V_per_m2": -1.8, "asymmetry": 0.69}, "P2": {"Vzz_1e21_V_per_m2": -1.72, "asymmetry": 0.77}, "P3": {"Vzz_1e21_V_per_m2": -2.05, "asymmetry": 0.89}, "O1": {"Vzz_1e21_V_per_m2": 8.93, "asymmetry": 0.41, "isotope": "17O", "quadrupole_coupling_size_MHz": 5.53, "highest_NQR_line_MHz": 1.61}, "O2": {"Vzz_1e21_V_per_m2": 9.44, "asymmetry": 0.19, "isotope": "17O", "quadrupole_coupling_size_MHz": 5.85, "highest_NQR_line_MHz": 1.74}, "O3": {"Vzz_1e21_V_per_m2": -15.6, "asymmetry": 0.59, "isotope": "17O", "quadrupole_coupling_size_MHz": 9.67, "highest_NQR_line_MHz": 2.74}, "O4": {"Vzz_1e21_V_per_m2": -12.8, "asymmetry": 0.85, "isotope": "17O", "quadrupole_coupling_size_MHz": 7.95, "highest_NQR_line_MHz": 2.15}, "O5": {"Vzz_1e21_V_per_m2": -12.7, "asymmetry": 0.72, "isotope": "17O", "quadrupole_coupling_size_MHz": 7.88, "highest_NQR_line_MHz": 2.19}, "O6": {"Vzz_1e21_V_per_m2": 9.01, "asymmetry": 0.21, "isotope": "17O", "quadrupole_coupling_size_MHz": 5.58, "highest_NQR_line_MHz": 1.66}, "O7": {"Vzz_1e21_V_per_m2": 8.88, "asymmetry": 0.18, "isotope": "17O", "quadrupole_coupling_size_MHz": 5.5, "highest_NQR_line_MHz": 1.64}, "O8": {"Vzz_1e21_V_per_m2": 8.91, "asymmetry": 0.37, "isotope": "17O", "quadrupole_coupling_size_MHz": 5.51, "highest_NQR_line_MHz": 1.61}, "O9": {"Vzz_1e21_V_per_m2": 9.64, "asymmetry": 0.04, "isotope": "17O", "quadrupole_coupling_size_MHz": 5.97, "highest_NQR_line_MHz": 1.79}, "O10": {"Vzz_1e21_V_per_m2": -14.9, "asymmetry": 0.53, "isotope": "17O", "quadrupole_coupling_size_MHz": 9.23, "highest_NQR_line_MHz": 2.64}, "O11": {"Vzz_1e21_V_per_m2": 9.06, "asymmetry": 0.25, "isotope": "17O", "quadrupole_coupling_size_MHz": 5.61, "highest_NQR_line_MHz": 1.66}, "O12": {"Vzz_1e21_V_per_m2": 9.07, "asymmetry": 0.25, "isotope": "17O", "quadrupole_coupling_size_MHz": 5.62, "highest_NQR_line_MHz": 1.66}, "O13": {"Vzz_1e21_V_per_m2": 8.92, "asymmetry": 0.51, "isotope": "17O", "quadrupole_coupling_size_MHz": 5.52, "highest_NQR_line_MHz": 1.58}}}, "structure": {"cell": {"a": 7.564, "b": 9.917, "c": 8.1, "beta": 111.15}, "sites": [["Al", "2a", 0.0635, 0, 0.0234], ["Al", "2a", 0.4116, 0.7737, 0.6246], ["H", "2a", 0.0459, 0.738, 0.457], ["H", "2a", 0.1058, 0.1594, 0.3674], ["H", "2a", 0.1285, 0.8251, 0.336], ["H", "2a", 0.1614, 0.5932, 0.2923], ["H", "2a", 0.241, 0.4538, 0.244], ["H", "2a", 0.2616, 0.2424, 0.5069], ["H", "2a", 0.2699, 0.9478, 0.7706], ["H", "2a", 0.2697, 0.0297, 0.6026], ["H", "2a", 0.3509, 0.6792, 0.0768], ["H", "2a", 0.3793, 0.3065, 0.9154], ["H", "2a", 0.461, 0.4535, 0.7829], ["P", "2a", 0.2184, 0.7215, 0.9142], ["P", "2a", 0.2526, 0.2747, 0.9994], ["P", "2a", 0.4554, 0.9737, 0.3429], ["O", "2a", 0.0408, 0.6375, 0.8779], ["O", "2a", 0.084, 0.3686, 0.923], ["O", "2a", 0.1368, 0.5188, 0.2088], ["O", "2a", 0.1538, 0.1837, 0.493], ["O", "2a", 0.1592, 0.7539, 0.4258], ["O", "2a", 0.1845, 0.8721, 0.9267], ["O", "2a", 0.2039, 0.1276, 0.9547], ["O", "2a", 0.2409, 0.9744, 0.2504], ["O", "2a", 0.3049, 0.6975, 0.7741], ["O", "2a", 0.3244, 0.9509, 0.6773], ["O", "2a", 0.3531, 0.3025, 0.1973], ["O", "2a", 0.4683, 0.6044, 0.5603], ["O", "2a", 0.4885, 0.353, 0.5311]], "relaxed_in": "r²SCAN", "starting_structure": "a calculated one from the Materials Project"}, "ground_state": {"method": "r²SCAN", "program": "dft", "energy_above_hull_meV_per_atom": 2, "magnetic_order": "none"}, "notes_on_the_results": {"notes": ["By Löwdin's projections, Al1's p orbital along the axis of Vzz holds 0.42 electrons, and the two across it 0.41 each on average; Al2's p orbital along the axis of Vzz holds 0.41 electrons, and the two across it 0.40 each on average. These counts move charge from anions to cations, so they compare only between sites with like neighbours, and to about 0.03 electron. In our tests an imbalance of under 0.2 electron followed the gradient poorly.", "Where the asymmetry is near 1, Vzz's sign and axis say little."]}, "run_times": {"this_property": ["r²SCAN single point with electric field gradients (58 atoms, 72 k-points): 24 s on 16 vCPUs (AMD EPYC).", "r²SCAN single point (58 atoms, 72 k-points): 49 s on 16 vCPUs (AMD EPYC).", "Together these used 19 vCPU-minutes."]}}